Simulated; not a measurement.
{"formula": "C16H12N8PdPtS4", "space_group": "C2/m", "property": "relaxed structure and formation energy", "method": {"name": "r²SCAN+rVV10", "program": "dft", "known_error": "On molecular and organic crystals with hydrogen in our tests, none with a Hubbard U, it put 14 formation energies 0.1 eV per atom below their measured enthalpies, and made volumes 5% too small, on average. Its competing phases and elements may have used any of our builds. Put on one zero, their energies agreed within 0.13 meV per atom in nine of ten, but about one magnetic run in fifty ended in another state."}, "notes": ["The values with spin–orbit coupling rest on a further run, with no atom moved. All the others leave it out.", "The hull is built from a list of measured and predicted phases of these elements, in the same method. Most of those were relaxed by a learned potential and then loosely by DFT, which in a few left the potential's cell as it was.", "In our tests the cohesive energies of 22 transition metals missed by 0.4 eV per atom on average, and a compound carries its elements' errors in proportion.", "The formation energy leaves out zero-point energy, which matters with so much hydrogen.", "The cohesive energy is relative to free atoms, and not to free molecules.", "An organic compound can lie far above the hull and still keep, since its bonds change only over high barriers.", "The groups are judged by their atoms' distances, and leave out bonds to metals.", "A label such as C1 counts that element's sites, in the structure's order.", "Our list of phases has no other structure of this formula, so none was compared."], "caution": "Some of these results are doubtful; see the notes after them.", "structure": {"cell": {"a": 19.835, "b": 6.393, "c": 9.002, "beta": 92.97}, "sites": [["Pd", "2a", 0, 0, 0], ["Pt", "2b", 0, 0.5, 0], ["C", "4i", 0.1223, 0, 0.2376], ["C", "4i", 0.1539, 0, 0.1044], ["C", "4i", 0.1604, 0, 0.3741], ["C", "4i", 0.225, 0, 0.1055], ["C", "4i", 0.2952, 0, 0.7527], ["C", "4i", 0.3807, 0, 0.4137], ["C", "4i", 0.4123, 0, 0.888], ["C", "4i", 0.4519, 0, 0.1849], ["N", "4i", 0.1902, 0, 0.4889], ["N", "4i", 0.2836, 0, 0.1081], ["N", "4i", 0.3604, 0, 0.8243], ["N", "4i", 0.4225, 0, 0.2918], ["H", "4i", 0.2989, 0, 0.6329], ["H", "4i", 0.4123, 0, 0.5168], ["H", "8j", 0.1508, 0.3599, 0.5921], ["H", "8j", 0.2322, 0.3615, 0.2143], ["S", "4i", 0.0353, 0, 0.2487], ["S", "4i", 0.1108, 0, 0.9329]], "relaxed_in": "r²SCAN+rVV10", "before_relaxation": {"source": "a measured one from the Crystallography Open Database", "space_group": "C2/m", "cell": {"a": 19.933, "b": 6.614, "c": 9.152, "beta": 94.09}, "sites": [["Pd", "2a", 0, 0, 0], ["Pt", "2b", 0, 0.5, 0], ["C", "4i", 0.1204, 0, 0.2402], ["C", "4i", 0.1518, 0, 0.1159], ["C", "4i", 0.1582, 0, 0.3797], ["C", "4i", 0.2241, 0, 0.1197], ["C", "4i", 0.2935, 0, 0.7532], ["C", "4i", 0.3939, 0, 0.4167], ["C", "4i", 0.4109, 0, 0.8905], ["C", "4i", 0.4563, 0, 0.1856], ["N", "4i", 0.1863, 0, 0.4913], ["N", "4i", 0.2822, 0, 0.1279], ["N", "4i", 0.3594, 0, 0.8285], ["N", "4i", 0.4306, 0, 0.2911], ["H", "4i", 0.2985, 0, 0.65], ["H", "4i", 0.4255, 0, 0.5008], ["H", "8j", 0.1339, 0.3815, 0.5816], ["H", "8j", 0.2308, 0.3815, 0.2211], ["S", "4i", 0.0329, 0, 0.2466], ["S", "4i", 0.1106, 0, 0.9426]]}}, "values": {"formation_energy_eV_per_atom": 0.165, "energy_above_hull_meV_per_atom": 377, "cohesive_energy_eV_per_atom": 4.9, "band_gap_eV": 1.48, "gap_is_direct": false, "least_direct_gap_eV": 1.53, "density_g_per_cm3": 2.17, "volume_Å3_per_atom": 13.57, "magnetic_order": "none", "formation_energy_with_spin_orbit_eV_per_atom": 0.166, "band_gap_with_spin_orbit_eV": 1.47, "least_direct_gap_with_spin_orbit_eV": 1.53, "covalent_groups_of_non_metals_per_formula_unit": {"C4N2S2": 2, "C2H3N": 4}, "dimensions_of_bonding": 0, "is_polar": false, "nearest_neighbours_Å": {"C–H": 1.09, "C–N": 1.15, "C–C": 1.38, "C–S": 1.73, "Pt–C": 1.96, "Pd–S": 2.31}, "neighbours": {"Pd": "4 S at 2.31 Å [PdS₄ square]", "Pt": "4 C at 1.96 Å [PtC₄ square]", "C1 and C2": "2 C at 1.38 to 1.41 Å (120 to 121° apart) and 1 S at 1.73 Å", "C3 and C4": "1 N at 1.16 Å and 1 C at 1.41 Å (N–C–C 178 to 179°)", "C5 and C6": "3 H at 1.09 Å and 1 N at 1.41 Å", "C7 and C8": "1 N at 1.15 Å and 1 Pt at 1.96 Å (N–C–Pt 179°)", "N1 and N2": "1 C at 1.16 Å", "N3 and N4": "2 C (1 at 1.15 and 1 at 1.41 Å) (174 to 177° apart)", "H1, H2, H3 and H4": "1 C at 1.09 Å", "S1 and S2": "1 C at 1.73 Å and 1 Pd at 2.31 Å (C–S–Pd 101 to 102°)"}, "shortest_distances_of_other_pairs_Å": {"Pd–Pt": 3.2}, "lowest_mixture_of_other_formulas": [{"formula": "C3H6N6", "space_group": "P2_1/c", "share_of_atoms": 0.397, "formation_energy_eV_per_atom": -0.23}, {"formula": "C", "share_of_atoms": 0.302}, {"formula": "(NH4)2S", "space_group": "Fm-3m", "share_of_atoms": 0.175, "formation_energy_eV_per_atom": -0.377, "structure_is_from": "OQMD"}, {"formula": "PtS2", "space_group": "P-3m1", "share_of_atoms": 0.071, "formation_energy_eV_per_atom": -0.444, "structure_is_from": "the Materials Project"}, {"formula": "PdS", "space_group": "P4_2/m", "share_of_atoms": 0.032, "formation_energy_eV_per_atom": -0.469, "structure_is_from": "the Materials Project"}, {"formula": "PdS2", "space_group": "Pbca", "share_of_atoms": 0.024, "formation_energy_eV_per_atom": -0.343, "structure_is_from": "the Materials Project"}], "energy_above_that_mixture_meV_per_atom": 377}, "measured": ["Measured at 298 K: a = 19.933 Å, b = 6.614 Å, c = 9.152 Å and β = 94.09° (Bois et al., Journal of the Chemical Society, Dalton Transactions, 1998; COD 7702318). The relaxed volume is 5.3% smaller. In the measured cell, the relaxed fractional coordinates put every atom but H within 0.27 Å of its measured place, and every H within 0.38 Å. A measured place of H is often rough, above all where it was found with X-rays, which hardly see H and put it too near the atom that it is bonded to. One C atom's nearest N in the measured crystal lies at 1.13 Å, and in the relaxed one those two lie 1.16 Å apart. Either the calculation or the measurement may be at fault, since published coordinates are often much less sure than the cell.", "Measured: volume 14.33 Å³/atom (298 K, diffraction)."], "notes_on_the_results": {"notes": ["DFT reaches this structure both by itself and after a learned potential has taken the relaxation's first steps. No distortion of lower symmetry was looked for, except any that an order of spins or orbitals brings, so the crystal may be unstable against one.", "Its volume ends 5% smaller than in the measured structure from which it began. The calculation leaves out thermal and zero-point expansion.", "The strongest bonds, judged by their lengths, form separate PtC₈N₄H₁₂ and PdC₈N₄S₄ groups, and the shortest contact between those is N–H at 2.46 Å. Between atoms other than H it is N–N at 3.04 Å.", "The formation energy is relative to fcc Pd (ferromagnetic in r²SCAN+rVV10, unlike the real metal; the moments lower that metal by about 10 meV per Pd atom), fcc Pt, graphite, N₂ molecules, H₂ molecules and orthorhombic S₈.", "No moments survive from a start with parallel spins.", "The band gap is indirect, from the zone-boundary point k = (1, 0, 0) to the zone-boundary point k = (0.5, 0.5, 0). The least direct gap lies at a point near k = (1, 0.27, 0). Here k is in the reciprocal axes of the conventional cell.", "In our tests on crystals of molecules, so narrow a gap in r²SCAN+rVV10 was typically 25 to 40% narrower than HSE06's."]}, "run_times": {"relaxation_and_ground_state": ["The learned potential PET-MAD, first guess at the structure, which DFT may not use (42 atoms): 16 s on 4 vCPUs (Intel Xeon).", "r²SCAN+rVV10 single point, 2 runs (42 atoms, 16 k-points, spin-polarised): 12 s each on 16 vCPUs (AMD EPYC).", "r²SCAN+rVV10 single point (42 atoms, 12 k-points): 14 s on 4 vCPUs (AMD EPYC).", "r²SCAN+rVV10 relaxation, 4 runs (42 atoms): from 13 s (12 k-points, 4 steps) to 27 s (16 k-points, 11 steps) on 16 vCPUs (AMD EPYC), summing to 70 s.", "r²SCAN+rVV10 single point with band energies, 2 runs (42 atoms, 16 k-points): 12 s (bands at 37 k-points) and 19 s (bands at 63 k-points) on 16 vCPUs (AMD EPYC).", "r²SCAN+rVV10+SOC single point with band energies (42 atoms, 12 k-points, bands at 13 k-points): 17 s on 16 vCPUs (AMD EPYC).", "Together these used 40 vCPU-minutes."]}}